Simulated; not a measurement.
{"formula": "LaS", "space_group": "Fm-3m", "property": "the elastic constants, and the bulk, shear and Young's moduli", "method": {"name": "small strains, starting from the crystal as relaxed in LDA", "program": "our DFT code", "run_in": "LDA", "as_run": ["Our DFT code strained the relaxed crystal, in LDA."], "in_general": "The cell is strained slightly along each independent direction, its atoms are relaxed, and the elastic constants are read from the stresses, in the ground state's own method and magnetic order. The moduli are Hill's means for a dense polycrystal at 0 K. They say how a perfect crystal gives at first, and nothing of when it yields or breaks. Our DFT code, VASP or ABINIT gives the forces and stresses, and our own scripts fit the constants to them. Outside our DFT code they also relax the atoms, and they correct VASP's stress for its cutoff."}, "notes": ["Our DFT code strained the relaxed crystal, in LDA."], "caution": "Some of these results are doubtful; see the notes after them.", "values": {"bulk_modulus_in_GPa": 96, "shear_modulus_in_GPa": 44, "Young's_modulus_in_GPa": 115}, "structure": {"cell": {"a": 5.768}, "sites": [["La", "4a", 0, 0, 0], ["S", "4b", 0.5, 0.5, 0.5]], "relaxed_in": "LDA", "starting_structure": "a measured one from the Crystallography Open Database"}, "notes_on_the_results": {"notes": ["Elastic constants in GPa (atoms relaxed under strains of about 2%): C₁₁ = 235, C₁₂ = 26.3, C₄₄ = 22.6.", "A polycrystal, by Hill's mean: bulk modulus 95.8 GPa, shear modulus 44.0 GPa, Young's modulus 115 GPa, Poisson's ratio 0.30. The crystal is so anisotropic that the mean is only a rough guide, since Reuss's and Voigt's bounds put the shear modulus between 32.9 and 55.2 GPa."]}, "run_times": {"this_calculation": ["Our DFT code, LDA relaxation in a fixed cell for the elastic constants, 2 runs (2 atoms, 20×20×20 k-mesh, 1 step): 4 to 10 s each on 16 vCPUs (Intel Xeon)."]}}